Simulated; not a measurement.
{"formula": "AgPdO2", "space_group": "I4_122", "property": "Bader charges", "method": {"name": "r²SCAN, with Bader's analysis of the density", "program": "our DFT code", "known_error": "In our tests on over 100 crystals, our DFT code's and VASP's mean charges of an element differed by 0.01 e in the median, and by about 0.3 e at most, in perchlorates, where our DFT code's match a calculation with all the electrons."}, "notes": ["A Bader charge is not an oxidation state: in a salt it's usually smaller, and in an alloy it also counts how the atoms share the space.", "Our own script averages the atoms' charges, and gives any maximum of the density on a bond between two like atoms of a non-metal or metalloid to those atoms.", "The remaining notes are on the crystal's structure and ground state.", "r²SCAN can choose the wrong magnetic order, or give one to a crystal that really has none."], "caution": "The crystal's structure or ground state is in some doubt; see the notes after the results.", "values": {"mean_charges_e": {"Ag": 0.92, "Pd": 0.91, "O": -0.91}, "mean_basin_volumes_Å3": {"Ag": 16.2, "Pd": 16.2, "O": 10.7}}, "structure": {"cell": {"a": 4.451, "c": 10.885}, "sites": [["Ag", "4a", 0, 0, 0], ["Pd", "4b", 0, 0, 0.5], ["O", "8f", 0.2721, 0.25, 0.125]], "relaxed_in": "r²SCAN", "starting_structure": "a calculated one from the Alexandria database"}, "ground_state": {"method": "r²SCAN", "program": "our DFT code", "energy_above_hull_meV_per_atom": 68, "magnetic_order": "antiferromagnetic"}, "notes_on_the_results": {"notes": ["The remaining notes are on the crystal's structure and ground state.", "The crystal lies 68 meV per atom above another structure of this formula, one from the Materials Project in space group P2/m.", "In its magnetic order, a distortion strains the crystal by up to 0.5% and shifts atoms by up to 0.02 Å, which is averaged out in the structure that is given.", "Without a U, the gap in r²SCAN of a compound with moments on an open d shell can be several times too narrow."]}, "run_times": {"this_property": ["Our DFT code, r²SCAN single point with Bader charges (16 atoms, 512 k-points, spin-polarised): 41 s on 16 vCPUs (AMD EPYC)."]}}